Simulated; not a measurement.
{"formula": "LiYb4AuO8", "space_group": "Cmmm", "property": "orbital make-up of the electronic states", "method": {"name": "r²SCAN, with Löwdin's projections of the states", "program": "our DFT code", "known_error": "In our tests on 61 crystals, our DFT code and VASP agreed within 0.05 eV on a centre and 1 point on a share nine times in ten, but another choice of orbitals often changes a share by 10 to 60% of itself, and typically moves a centre by 0.1 eV, or by 0.3 for an early metal's d and 0.7 for a metal's p."}, "notes": ["Our DFT code projects the states on free atoms' orbitals, made orthogonal by Löwdin's method, and our own script averages over energy, so counts and shares are approximate.", "A shell's centre is the mean energy of the middle 80% of its filled states, over all its element's atoms, and its marks are the means around their 10% and 90% points. Its count includes its share of the bonds, so a formally empty shell has one too.", "What a shell has below the lowest energy that is counted, as in the 2s bands of N, O and F, is left out, so its count can be short.", "Energies are from the valence-band top, and states are counted down to −12 eV. A shell may have gaps between its marks, so its centre is a mean and needn't be a level. Weight in a distant band can pull a mark far out, and the centre too.", "The shares of the highest filled and the lowest empty state are means over any states that are degenerate with them. Those within 0.3 eV can differ, since a flatter band nearby can outweigh that state.", "The rest of the states lies in shells that aren't named, such as most elements' outer s, or in no orbital, as between the atoms. Most metals' empty p shells aren't projected on, so their neighbours' counts and shares take in part of that weight.", "The d shell of Yb is wide enough to take in part of the neighbours' states, so its weight in the filled states can be too high.", "These states are calculated without spin–orbit coupling, which would split Au 5d and Yb 4f.", "The remaining notes are on the crystal's structure and ground state.", "r²SCAN binds trivalent Yb too weakly, by about 0.6 eV for each Yb atom beyond its usual error, and divalent YbCl₂ by 0.4, in our tests against measurement. It also puts Yb's filled 4f levels too high, which narrows the gap of a compound of divalent Yb or closes it.", "Beside the open 4f shell of trivalent Ce, Eu or Yb, the gap in r²SCAN usually opens at the 4f levels, and was 4 to 8 times too narrow in our tests on five oxides.", "r²SCAN can choose the wrong magnetic order, or give one to a crystal that really has none."], "caution": "The crystal's structure or ground state is in some doubt; see the notes after the results.", "structure": {"cell": {"a": 5.447, "b": 11.378, "c": 5.446}, "sites": [["Li", "2a", 0, 0, 0], ["Yb", "4i", 0, 0.3485, 0], ["Yb", "4j", 0, 0.1517, 0.5], ["Au", "2c", 0.5, 0, 0.5], ["O", "8m", 0.25, 0.25, 0.2498], ["O", "8o", 0.2452, 0, 0.2452]], "relaxed_in": "r²SCAN", "starting_structure": "a guess, made by putting other elements into another crystal's structure, and relaxing or resizing it with learned potentials"}, "values": {"filled_shells": {"Yb 5d": {"electrons_per_atom": 1.2, "centre_eV": -3.18, "lower_mark_eV": -5.1, "upper_mark_eV": -1.3}, "Yb 4f": {"electrons_per_atom": 13.1, "centre_eV": -1.57, "lower_mark_eV": -2.6, "upper_mark_eV": -0.6}, "Au 5d": {"electrons_per_atom": 8.7, "centre_eV": -4.98, "lower_mark_eV": -6.8, "upper_mark_eV": -1.4}, "O 2p": {"electrons_per_atom": 4.9, "centre_eV": -2.59, "lower_mark_eV": -5.2, "upper_mark_eV": -0.8}}, "shares_within_0.3_eV_of_the_valence_band_top_percent": {"Yb 4f": 53, "O 2p": 40, "Au 5d": 3, "Yb 5d": 2, "the rest": 2}, "shares_within_0.3_eV_of_the_conduction_band_bottom_percent": {"Yb 4f": 88, "O 2p": 10, "Yb 5d": 1, "the rest": 1}, "shares_of_the_highest_filled_state_percent": {"Yb 4f": 52, "O 2p": 44, "Yb 5d": 3, "the rest": 1}, "shares_of_the_lowest_empty_state_percent": {"Yb 4f": 96, "O 2p": 2, "the rest": 1}}, "ground_state": {"method": "r²SCAN", "program": "our DFT code", "energy_above_hull_meV_per_atom": 72, "magnetic_order": "antiferromagnetic"}, "notes_on_the_results": {"notes": ["The remaining notes are on the crystal's structure and ground state.", "The ground state's band edges weren't searched for again with spin–orbit coupling, so its gap with that may be too wide."]}, "run_times": {"this_property": ["Our DFT code, r²SCAN single point with density of states (28 atoms, 108 k-points, 500-point k-mesh for the density of states, spin-polarised): 2.2 min on 16 vCPUs (Intel Xeon)."]}}